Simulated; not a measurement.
{"formula": "CaGa2Ge2", "space_group": "P-3m1", "property": "optical response and colour of a metal", "method": {"name": "r²SCAN", "program": "dft", "known_error": "In our tests on 21 metals, its reflectance near 633 nm missed the measured one by 4 percentage points in the median, but by 19 to 28 in copper, TiN and AuAl₂, and in an earlier test by 38 in VN."}, "notes": ["The spectrum is that of independent particles, without local fields or spin–orbit coupling. The free electrons' damping isn't calculated, but taken as 0.1 eV. The transitions between bands are smeared by 0.1 eV, and their lifetimes, which would smooth peaks and dips, are left out.", "A reflectance is a flat surface's at normal incidence, and the colour is that of its mirror reflection in daylight. They and ε are means over polarisations. The film is free-standing and has that mean ε, and the sunlight is AM1.5G. The sphere is far smaller than the wavelength, and a value for a range is a mean over photon energy.", "The lowest plasmon is taken as the first energy at which ε₁ rises through zero with an ε₂ under 2, or under 5 if that zero is sharp. The strongest peak of energy loss can lie far higher. Over 8 eV ε₁ often grazes zero, so the plasmon can be many eV wide, and another zero could have counted. Its energy hasn't been tested against measurement."], "structure": {"cell": {"a": 4.183, "c": 7.146}, "sites": [["Ca", "1a", 0, 0, 0], ["Ga", "2d", "1/3", "2/3", 0.3618], ["Ge", "2d", "1/3", "2/3", 0.7389]], "relaxed_in": "r²SCAN", "starting_structure": "a calculated one from the Alexandria database"}, "values": {"unscreened_plasma_energy_of_free_electrons_eV": 2.72, "least_unscreened_plasma_energy_over_polarisations_eV": 2.07, "polarisation_of_plasmon_and_onset": "across c", "lowest_plasmon_eV": 14.37, "interband_onset_eV": null, "reflectance_percent": {"450 nm": 58, "550 nm": 50, "633 nm": 50, "650 nm": 50}, "permittivity_at_633_nm": {"ε1": 18, "ε2": 21}, "interband_ε2": {"0.5 eV": 12, "0.75 eV": 4.4, "1 eV": 2.6, "1.25 eV": 3.4, "1.5 eV": 6.8, "2 eV": 20, "3 eV": 29, "5 eV": 9.1}, "colour_CIELAB": {"L*": 76, "a*": 3, "b*": -6, "C*": 7}, "sunlight_absorbed_by_an_opaque_piece_percent": 53, "daylight_through_a_10_nm_film_percent": 19, "width_of_hyperbolic_range_eV": 0.0, "absorption_of_a_small_sphere_in_water_um2_per_um3": {"400 to 700 nm": 6.8, "700 to 1350 nm": 1.6}, "mean_interband_ε2_from_800_to_2500_nm": 4.8}, "ground_state": {"method": "r²SCAN", "program": "dft", "energy_above_hull_meV_per_atom": 35, "magnetic_order": "none"}, "notes_on_the_results": {"notes": ["The free electrons' plasma energy is 2.72 eV (3.0 across c and 2.1 along c). The plasmon is given for light polarised across c, where the crystal conducts best. That polarisation's ε₁ first rises through zero at 0.80 eV, but with an ε₂ of 6.1 that is too damped to count as a plasmon. The lowest zero that is sharp, or has little loss, is the plasmon at 14.37 eV.", "Up to 8 eV, the mean ε₂ of the transitions between bands has a local peak of 35 at 2.8 eV. For light polarised across c, the ε₂ of the transitions between bands is already over 1 at 0.3 eV, the lowest energy that is looked at, so no onset is given. A clear window, in which it stays under 1 just above the plasmon, is looked for only where the plasmon lies under 5 eV.", "At 633 nm, depending on the polarisation, it reflects 47% across c and 56% along c, a contrast of 9 points.", "Between 0.5 and 5 eV, a small sphere of it in water absorbs with its most prominent peak at 0.77 eV, where its cross-section for each volume is 7.9 μm² per μm³ and ε is −1.5 + 6.8i for the polarisation that absorbs most. By 5 eV that cross-section has risen further, to 53. The sphere's plasmon needs ε₁ near −3.5 and a small ε₂.", "From 2.93 eV to 3.30 eV, ε₁ is negative for one polarisation and positive for another, and that is the widest of several such stretches. But to count as hyperbolic it has to be larger in size than ε₂ in both, and no such range is 0.05 eV wide. Within that stretch it comes nearest at 3.20 eV, where ε is −5.2 + 25i across c and 1.6 + 21i along c."]}, "run_times": {"this_property": ["r²SCAN single point with independent-particle optics (5 atoms, 648 k-points, 70 bands, k·p interpolation between the k-points): 37 s on 4 vCPUs (AMD EPYC)."]}}